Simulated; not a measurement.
{"material": "amorphous Fe₇₁P₁₇Nb₁₂", "nominal_atomic_percent": {"Fe": 71.0, "Nb": 12.0, "P": 17.0}, "how_its_cells_were_made": "The learned potential PET-OMat-S 1.0 cooled 4 melts of about 100 atoms (starting temperature 1700 to 1800 K) at 19 to 20 K/ps, with its pressure corrected to DFT's, to 45% of their starting temperature, and then to 300 K in a few ps. VASP, in r²SCAN at one k-point, with collinear spin from a ferromagnetic start, then relaxed each glass's atoms and volume at 0 K. So fast a quench leaves more disorder than a real glass has, and the composition may really crystallise or unmix.", "cell": "Number 2 of 4. One cell's values scatter about the glass's.", "atoms_in_the_cell": {"Fe": 73, "Nb": 12, "P": 18}, "structure": {"method": "A learned potential's quench, relaxed in r²SCAN by VASP.", "cubic_cell_side_angstrom": 10.92, "positions_angstrom": {"Fe": [[0.01, 2.83, 2.61], [1.84, 9.04, 0.19], [8.77, 4.75, 8.08], [2.14, 0.06, 9.51], [9.68, 4.46, 3.82], [3.67, 7.99, 1.41], [5.08, 10.06, 2.02], [2.26, 2.03, 2.76], [2.03, 8.15, 5.35], [6.3, 7.53, 9.81], [6.9, 10.08, 10.91], [5.84, 7.11, 2.73], [0.1, 9.64, 4.33], [4.92, 4.77, 2.4], [10.46, 2.77, 7.66], [1.63, 2.85, 9.01], [8.45, 10.83, 8.87], [2.34, 5.21, 7.95], [3.54, 1.83, 5.32], [1.47, 2.12, 0.41], [6.53, 4.4, 6.98], [7.41, 5.04, 2.39], [8.72, 6.2, 6.06], [2.49, 8.95, 8.02], [3.88, 3.02, 0.93], [3.61, 6.94, 6.65], [7.32, 9.12, 2.55], [7.18, 10.8, 6.73], [0.86, 0.09, 2.38], [1.21, 1.1, 4.83], [7.93, 1.64, 10.7], [8.17, 2.26, 8.3], [6.47, 9.41, 8.36], [8.44, 10.18, 4.63], [4.28, 8.58, 4.01], [9.92, 5.55, 1.52], [1.32, 5.2, 10.41], [7.02, 8.36, 5.08], [1.49, 4.44, 1.83], [5.96, 2.03, 6.77], [3.93, 2.97, 7.72], [3.46, 4.29, 9.91], [5.47, 1.07, 0.43], [8.67, 8.78, 7.13], [1.47, 4.0, 4.29], [4.4, 9.82, 10.19], [1.92, 8.77, 2.86], [10.25, 8.21, 1.93], [7.96, 4.58, 0.0], [9.26, 10.01, 0.34], [3.73, 1.67, 9.78], [4.82, 5.6, 8.27], [0.03, 7.44, 6.67], [4.69, 1.65, 2.7], [6.15, 0.8, 9.02], [3.88, 4.44, 5.89], [5.64, 5.66, 0.3], [10.75, 4.93, 6.28], [10.48, 1.18, 9.4], [3.1, 0.27, 1.02], [3.35, 6.95, 9.95], [1.73, 3.27, 6.56], [1.65, 0.89, 7.39], [8.54, 3.24, 5.99], [6.79, 7.09, 7.42], [7.97, 7.2, 0.96], [2.89, 10.29, 5.53], [8.36, 6.84, 3.46], [6.4, 3.15, 1.33], [1.29, 6.92, 1.23], [9.92, 1.21, 1.21], [9.73, 1.23, 3.93], [4.99, 8.89, 6.26]], "Nb": [[0.19, 6.61, 3.86], [5.88, 3.29, 9.6], [10.19, 3.46, 10.54], [3.05, 6.23, 3.56], [5.68, 6.25, 5.07], [5.57, 10.87, 4.6], [4.26, 0.13, 7.52], [9.83, 0.56, 6.57], [7.36, 0.9, 2.42], [9.75, 6.56, 9.86], [10.8, 9.43, 8.86], [5.96, 3.13, 4.39]], "P": [[6.97, 5.51, 9.13], [0.84, 9.81, 6.53], [3.58, 3.61, 3.68], [3.3, 5.64, 0.96], [0.09, 4.78, 8.53], [8.39, 8.65, 9.59], [3.19, 10.88, 3.4], [9.41, 8.15, 5.02], [9.45, 10.3, 2.62], [1.8, 5.86, 5.74], [8.74, 3.18, 1.79], [5.82, 8.27, 0.85], [10.68, 2.82, 5.27], [7.63, 4.87, 4.67], [0.5, 10.83, 0.09], [4.61, 8.1, 8.39], [1.15, 7.47, 9.62], [7.64, 1.38, 5.01]]}}, "density": {"method": "The volume that VASP's r²SCAN gave after the learned potential's quench.", "known_error": "Against 31 measured amorphous metals it was 3% high on average, and its root-mean-square error in a change was 9%.", "g_per_cm3": 7.33}}